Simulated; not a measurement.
{"formula": "TaCo6Al5", "space_group": "Cmmm", "property": "relaxed structure and formation energy", "method": {"name": "r²SCAN", "program": "dft", "known_error": "On magnetic metals in our tests, it missed measured formation enthalpies by 0.08 eV per atom and volumes by 2% on average. Its competing phases and elements may have used any of our builds. Put on one zero, their energies agreed within 0.13 meV per atom in nine of ten, but about one magnetic run in fifty ended in another state."}, "notes": ["A learned potential took the relaxation's first steps, and DFT finished it. No distortion of lower symmetry was looked for, except any that an order of spins or orbitals brings, so the crystal may be unstable against one.", "The values with spin–orbit coupling rest on a further run, with no atom moved and the spins started along c. All the others leave it out.", "The hull is built from a list of measured and predicted phases of these elements, in the same method. Most of those were relaxed by a learned potential and then loosely by DFT, which in a few left the potential's cell as it was.", "In our tests the cohesive energies of 22 transition metals missed by 0.4 eV per atom on average, and a compound carries its elements' errors in proportion.", "The states at the Fermi level are averaged over about 0.1 eV.", "A label such as Co1 counts that element's sites, in the structure's order.", "The formation energy is relative to bcc Ta, ferromagnetic fcc Co (lower in r²SCAN than its usual form) and fcc Al.", "Our list of phases has no other structure of this formula, so none was compared.", "r²SCAN puts the magnetic metals Cr, Fe and Co too low in energy beside many of their compounds, so one that has been made can seem unstable, most of all where that element is among its competing phases. In our tests, the formation energies of CoSb, Co₂P, Zr₂Co, HfCo₂, FeGe, FeSi and Cr₃Si lay about 0.1 to 0.2 eV per atom above measured ones, but those of Pt's alloys with Cr or Fe (CrPt₃, FePt, FePt₃ and Fe₃Pt) lay about as far below.", "r²SCAN can give a metal moments that are too large, or that the real one lacks, and can choose the wrong order."], "values": {"formation_energy_eV_per_atom": -0.494, "energy_above_hull_meV_per_atom": 32, "cohesive_energy_eV_per_atom": 5.02, "band_gap_eV": 0.0, "states_at_fermi_level_per_eV_per_atom": 0.32, "unenhanced_sommerfeld_coefficient_mJ_per_K2_per_mol_of_atoms": 0.74, "density_g_per_cm3": 7.72, "volume_Å3_per_atom": 12.0, "magnetic_order": "antiferromagnetic", "kind_of_order_is_decided_in_this_method": true, "net_moment_μB_per_formula_unit": 0.0, "formation_energy_with_spin_orbit_eV_per_atom": -0.495, "band_gap_with_spin_orbit_eV": 0.0, "states_at_fermi_level_with_spin_orbit_per_eV_per_atom": 0.32, "dimensions_of_bonding": 3, "is_polar": false, "nearest_neighbours_Å": {"Co–Al": 2.48, "Ta–Co": 2.51}, "neighbours": {"Ta": "8 Co at 2.51 Å and 6 Al (2 at 2.83 and 4 at 2.94 Å)", "Co1": "6 Al (4 at 2.49 and 2 at 2.54 Å), 2 Ta at 2.51 Å and 6 Co (1 at 2.80, 1 at 2.87 and 4 at 2.91 Å)", "Co2": "7 Al (1 at 2.48, 4 at 2.49 and 2 at 2.51 Å), 1 Ta at 2.51 Å and 6 Co at 2.80 to 2.91 Å", "Al1": "8 Co at 2.49 Å, 2 Ta at 2.83 Å and 4 Al at 2.91 Å", "Al2": "8 Co (2 at 2.48, 4 at 2.51 and 2 at 2.54 Å), 4 Al (2 at 2.83 and 2 at 2.86 Å) and 2 Ta at 2.94 Å", "Al3": "8 Co at 2.49 Å and 6 Al (2 at 2.83 and 4 at 2.91 Å)"}, "lowest_mixture_of_other_formulas": [{"formula": "CoAl", "space_group": "Pm-3m", "share_of_atoms": 0.667, "formation_energy_eV_per_atom": -0.537, "structure_is_from": "the Materials Project"}, {"formula": "Co2TaAl", "space_group": "Fm-3m", "share_of_atoms": 0.333, "formation_energy_eV_per_atom": -0.5, "structure_is_from": "the Materials Project"}], "energy_above_that_mixture_meV_per_atom": 32}, "structure": {"cell": {"a": 4.116, "b": 12.353, "c": 5.666}, "sites": [["Ta", "2a", 0, 0, 0], ["Co", "4l", 0, 0.5, 0.2534], ["Co", "8n", 0, 0.1671, 0.2526], ["Al", "2d", 0, 0, 0.5], ["Al", "4i", 0, 0.3305, 0], ["Al", "4j", 0, 0.3334, 0.5]], "relaxed_in": "r²SCAN", "before_relaxation": {"source": "a calculated one from the Alexandria database", "space_group": "Cmmm", "cell": {"a": 4.112, "b": 12.319, "c": 5.774}, "sites": [["Ta", "2a", 0, 0, 0], ["Co", "4l", 0, 0.5, 0.2542], ["Co", "8n", 0, 0.1674, 0.253], ["Al", "2d", 0, 0, 0.5], ["Al", "4i", 0, 0.331, 0], ["Al", "4j", 0, 0.334, 0.5]]}}, "notes_on_the_results": {"notes": ["The relaxed crystal is itself among the listed phases, one from Alexandria."]}, "run_times": {"relaxation_and_ground_state": ["The learned potential PET-OMat, first guess at the structure, which DFT may not use (12 atoms): 11 s on 4 vCPUs (AMD EPYC).", "r²SCAN single point, 36 runs: from 9 s (12 atoms, 216 k-points, light settings) to 4.5 min (24 atoms, 150 k-points, spin-polarised, light settings) on 4 vCPUs, summing to 37 min.", "r²SCAN single point, 2 runs (spin-polarised): 21 s (48 atoms, 60 k-points, light settings) and 21 s (12 atoms, 576 k-points) on 16 vCPUs (Intel Xeon 6975P-C).", "r²SCAN single point (24 atoms, 288 k-points, spin-polarised): 4 s on one H100 GPU.", "r²SCAN relaxation, 2 runs (12 atoms, 270 k-points, spin-polarised): 25 s (5 steps) and 2.0 min (6 steps) on 4 vCPUs.", "r²SCAN relaxation, 2 runs (spin-polarised): 23 s (12 atoms, 576 k-points, 4 steps) and 36 s (24 atoms, 150 k-points, 5 steps) on 16 vCPUs.", "r²SCAN single point, 4 runs (24 atoms, spin-polarised, light settings): from 45 s to 3.2 min (both of those: 135 k-points) on 4 vCPUs, summing to 8.0 min.", "r²SCAN single point with band energies (12 atoms, 576 k-points, bands at 256 k-points, spin-polarised): 5 s on one H100 GPU.", "r²SCAN single point with density of states (12 atoms, 144 k-points, 1,152-point k-mesh for the density of states, spin-polarised): 71 s on 4 vCPUs (Intel Xeon 6975P-C).", "r²SCAN+SOC single point with density of states (12 atoms, 144 k-points, 1,152-point k-mesh for the density of states): 55 s on 16 vCPUs (Intel Xeon).", "Together these used 3.9 vCPU-hours and 9 s of an H100."]}}